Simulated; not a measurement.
{"step": "COH* → CO* + H*", "face": "Ni(111)", "about": "Part of a network of reactions for the thermal atomic layer deposition of Ni on itself. The slab was cut from the crystal at rev-vdW-DF2's lattice (a = 3.497 Å), and is 6.1 Å thick, with its lowest 50% of atoms held. It's a magnet in rev-vdW-DF2, with up to 0.7 μB on an atom, and the learned potentials that proposed its structures take no spin. In rev-vdW-DF2's tests of this slab with Cl, CO and an adatom, a finer k-mesh than the energies' moved an energy of adsorption by up to 0.01 eV (0.8%), a wider cell (where the site was the same) by 0.007 eV (0.4%), and more held layers by 0.01 eV (0.6%), where the percentages are of those energies' mean size. r²SCAN+rVV10 makes the clean slab a stronger magnet than rev-vdW-DF2 does (0.81 μB an atom against 0.65), and can stand apart on it: counted from CH₄ and H₂, it puts a C atom 0.48 eV higher, against at most 0.13 on the pure metals without spin.", "method": "Plane-wave PAW DFT in our DFT code. rev-vdW-DF2 made the structures and vibrations, from starts that learned potentials proposed, and r²SCAN+rVV10, optB88-vdW and RPBE are single points on those structures. optB88-vdW is close kin to rev-vdW-DF2, so their agreement shows little, and RPBE has no dispersion, so it binds large fragments too weakly. A star marks what is adsorbed. Each fragment is alone in its cell on a clean face, where a film that grows is crowded and rough. Energies are electronic, with no zero-point energy unless they say so. The slab is Ni64, with its lowest 32 atoms held, in a cell of 0.85 nm² by 22.5 Å, with a dipole correction. Its k-mesh is 2×2 shifted for structures and 3×3 shifted for energies, which are extrapolated from a Gaussian smearing of 0.2 eV. Each energy had a search for lower electronic states. rev-vdW-DF2's also tested for a magnet, and the other methods have spin only where it found one. Wavenumbers are with the slab held still, so by the reduced mass the stretch of a bond to one of its atoms is too low, by up to about half where that atom is much the lighter. Reactants and products are each at their lowest found, and apart, from runs that aren't among those timed here. Atoms count as bonded within 1.22 times the sum of their covalent radii plus 0.1 Å, and hollows of different stacking aren't told apart.", "search": "The learned potential PET-MAD began 18 scans and 40 guesses with the bonds half made, and refined the lowest, which it also tried at 24 other places. Another learned potential climbed from 32 copies of the lowest tops. DFT tried 3 of the lowest paths, and a lower one may exist. Moves between sites and conformers are taken to be faster than the step. One calculator jumped between all these structures, which is the likely cause of any warning on its trajectory's energy.", "known_errors": ["Against 15 barriers of small molecules on Ru, Rh, Ir and NiAl, derived from measurements (three are those of functionals that match molecular beams, one of them RPBE), the mean absolute error was 0.41 eV (46% of the mean size) in rev-vdW-DF2, 0.50 (55%) in r²SCAN+rVV10, 0.35 (39%) in optB88-vdW and 0.16 (18%) in RPBE. On average rev-vdW-DF2 put the 7 from the gas 0.56 eV (77%) too low, the 5 splittings on the surface 0.29 eV (31%) too low and the 3 recombinations 0.28 eV (22%) too high. In rev-vdW-DF2, 29 differences between them of over 0.2 eV (0.87 on average) were 58% off, and 86% had the right sign. So rev-vdW-DF2 missed our pass mark (0.2 eV and 25%, with differences under 50% off and 85% right in sign). RPBE met it. Trends between faces are barely tested. No measured case had a halogen, a precursor or a large ligand, or was on Mo or a silicide.", "A random 162 steps were searched again on PET-MAD alone, about three times as hard and from another seed. In rev-vdW-DF2 its top was over 0.1 eV lower (about 14% of a typical barrier) in 24, and that much higher in 11. Only 10 of the lower ones were converged saddles that lead to the products, and those were at most 0.5 eV lower.", "As a test of the program alone, VASP made r²SCAN+rVV10 single points on the same structures for 1099 steps of smaller fragments without spin. Its barriers differed from our DFT code's by a mean 0.004 eV (0.6% of their mean size), and by at most 0.03."], "outcome": "The top is a saddle that was converged on DFT's forces, with a negative curvature along its mode. DFT relaxations from its two sides gave the structures before and after it. Those could stop at 0.05 eV/Å, so either may be a shelf and no true minimum.", "top_above_the_reactants_eV": {"rev-vdW-DF2": 0.97, "r²SCAN+rVV10": 1.07, "optB88-vdW": 0.99, "RPBE": 1.08, "range": "0.11 eV, 11% of their mean size (0.10 eV without RPBE)"}, "reaction_energy_eV": {"rev-vdW-DF2": -1.0, "r²SCAN+rVV10": -1.08, "optB88-vdW": -1.02, "RPBE": -1.0, "range": "0.08 eV, 8% of their mean size (0.08 eV without RPBE)", "signs": "agree"}, "rates": {"about": "By transition-state theory, at kT/h over the highest in free energy of the top and the two sides, with no tunnelling, diffusion or count of equivalent paths. Where two fragments meet, a constant is per site, and is to be multiplied by both coverages. The adsorbate's atoms vibrate harmonically on a rigid slab, with imaginary modes and those under 50 cm⁻¹ raised to that, which understates the entropy of what is loosely bound.", "°C": [200, 300, 400], "forward": {"rev-vdW-DF2_zero_point_change_to_the_top_eV": -0.19, "rev-vdW-DF2_prefactor_over_the_top_at_300_°C_per_s": "3.7e+12", "log10_rate_constant_per_s": {"rev-vdW-DF2": [4.2, 5.7, 6.8], "r²SCAN+rVV10": [3.2, 4.9, 6.0], "optB88-vdW": [4.0, 5.5, 6.6], "RPBE": [3.1, 4.8, 6.0], "range": [1.1, 0.9, 0.8], "range_without_RPBE": [1.0, 0.8, 0.8]}}, "backward": {"rev-vdW-DF2_zero_point_change_to_the_top_eV": -0.08, "rev-vdW-DF2_prefactor_over_the_top_at_300_°C_per_s": "7.0e+12", "log10_rate_constant_per_s": {"rev-vdW-DF2": [-7.4, -3.8, -1.3], "r²SCAN+rVV10": [-9.2, -5.3, -2.6], "optB88-vdW": [-7.8, -4.1, -1.5], "RPBE": [-8.4, -4.7, -2.0], "range": [1.8, 1.5, 1.3], "range_without_RPBE": [1.8, 1.5, 1.3]}}}, "in_rev-vdW-DF2": {"apart": {"COH*": "C to 3 Ni", "CO*": "C to 3 Ni", "H*": "H to 3 Ni"}, "along_the_path": {"before": {"eV_against_the_top_on_the_structures_mesh": -0.96, "parting_O2–H3_Å": 0.98, "bonded": "C to 3 Ni"}, "top": {"eV_against_the_top_on_the_structures_mesh": 0.0, "parting_O2–H3_Å": 1.31, "bonded": "C to 3 Ni; H to 1 Ni"}, "after": {"eV_against_the_top_on_the_structures_mesh": -1.93, "parting_O2–H3_Å": 3.12, "bonded": "C to 3 Ni; H to 3 Ni"}}, "at_the_top": {"bonds_to_the_slab_Å": {"C1–Ni(s)": [1.84, 1.9, 1.9], "H3–Ni(s)": [1.8]}, "own_bonds_Å": {"C1–O2": 1.26}, "bader_charge_e": -0.33, "bader_charges_e": {"C1": 0.4, "O2": -1.0, "H3": 0.28}, "work_function_eV": {"clean": 5.33, "with_it": 5.49}, "d_band_centre_of_the_bonded_atoms_when_clean_eV": -1.46, "moment_of_the_cell_μB": {"clean": 41.45, "with_it": 39.63}, "largest_move_of_a_slab_atom_Å": 0.18, "wavenumbers_cm-1": "1617i 129 224 318 382 450 488 1048 1450", "structure_Å": "C1 0.00 0.00 1.23; O2 0.00 -0.71 2.28; H3 0.00 -1.88 1.68; Ni(s) -1.28 -0.64 -0.02; Ni(s) 0.00 1.50 0.18; Ni(s) 1.27 -0.64 -0.02; Ni(s) 0.00 -2.77 0.11"}}, "run_times": ["a search for a fragment's poses with the learned potential PET-MAD (67 atoms): 110 s on 16 vCPUs (Intel Xeon).", "a search for a step's saddles with the learned potential PET-MAD (67 atoms): 749 s on 16 vCPUs (AMD EPYC).", "rev-vdW-DF2 search for a saddle and its ends in our DFT code, with the learned potential PET-MAD choosing the steps, 2 runs (67 atoms): 994 to 1,303 s each on 16 vCPUs (Intel Xeon).", "rev-vdW-DF2 relaxation of a slab in our DFT code (64 atoms): 78 s on 16 vCPUs (AMD EPYC).", "rev-vdW-DF2 single point on a slab in our DFT code, with a search for lower electronic states, 3 runs (64 to 67 atoms): 135 to 168 s each on 16 vCPUs (AMD EPYC, Intel Xeon).", "r²SCAN+rVV10 single point on a slab in our DFT code, with a search for lower electronic states, 2 runs (64 to 67 atoms): 406 to 550 s each on 16 vCPUs (AMD EPYC, Intel Xeon).", "optB88-vdW single point on a slab in our DFT code, with a search for lower electronic states, 2 runs (64 to 67 atoms): 158 to 344 s each on 16 vCPUs (AMD EPYC, Intel Xeon).", "RPBE single point on a slab in our DFT code, with a search for lower electronic states, 2 runs (64 to 67 atoms): 123 to 316 s each on 16 vCPUs (AMD EPYC, Intel Xeon).", "searches for saddles and their ends with a learned potential, and not DFT (67 atoms): 14 s on one shared H100.", "rev-vdW-DF2 force constants of an adsorbate by finite differences in our DFT code (67 atoms): 373 s on 16 vCPUs (AMD EPYC)."]}